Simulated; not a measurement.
{"formula": "ScPdBi", "space_group": "F-43m", "property": "vacancy", "of": {"defect": "Pd vacancy", "charge": 0}, "method": {"name": "r²SCAN supercell, relaxed in a fixed cell", "program": "dft", "known_error": "In 25 pure metals the vacancy's energy was 0.3 eV from the measured one on average and up to 1.1 eV off, and five vacancies other than O's in compounds with a gap were 0.2 to 1.1 eV too low; no alloy or metallic compound was checked, and of magnetic compounds only two oxides, whose O vacancies were 0.3 and 0.9 eV too high."}, "notes": ["It is in a supercell of 60 atoms that repeats every 12.1 Å.", "In the compound the chemical potential of Pd is at most its element's, and wherever it is lower, the vacancy costs less by as much.", "Only the neutral defect was calculated, though in a crystal with a gap a charged one may cost less.", "The values leave out spin–orbit coupling.", "The remaining notes are on the crystal's structure and ground state.", "The ground state's two gaps alone don't show whether spin–orbit coupling has inverted the bands.", "Without spin–orbit coupling, the gap in r²SCAN of a compound of Pb, Bi or Po can be far wider than the real one, as it is in PbTe and Bi₂Te₃."], "values": {"formation_energy_with_its_atom_put_in_its_element_eV": 1.55, "the_same_with_no_atom_moved_eV": 1.74, "element_as": "fcc Pd (space group Fm-3m, ferromagnetic in r²SCAN, unlike the real metal; the moments lower that metal by about 10 meV per Pd atom)", "change_of_net_moment_muB": 0.0}, "structure": {"cell": {"a": 6.469}, "sites": [["Sc", "4a", 0, 0, 0], ["Pd", "4c", 0.25, 0.25, 0.25], ["Bi", "4b", 0.5, 0.5, 0.5]], "relaxed_in": "r²SCAN", "starting_structure": "a calculated one from the Materials Project"}, "ground_state": {"method": "r²SCAN", "program": "dft", "energy_above_hull_meV_per_atom": 0, "magnetic_order": "none"}, "notes_on_the_results": {"notes": ["Relaxing moves the nearest atoms: 4 Sc by 0.06 Å inwards; 4 Bi by 0.11 Å inwards.", "The crystal's gap in r²SCAN is 0.25 eV, and the vacancy leaves no level deep in it, and no free electrons or holes.", "A learned potential (PET-OMat) gave DFT its first guess, and found no other low minimum by pushing the atoms around this vacancy."]}, "run_times": {"this_property": ["The learned potential PET-OMat, relaxations of a supercell with a vacancy (59 atoms, 1 defect position): 40 s on 16 vCPUs (AMD EPYC).", "r²SCAN relaxation in a fixed cell, 2 runs (2×2×2 k-mesh, 4 steps): 30 s (60 atoms) and 31 s (59 atoms) on 16 vCPUs (Intel Xeon).", "r²SCAN single point, 3 runs (59 atoms): from 41 s to 50 s (both of those: 2×2×2 k-mesh, spin-polarised) on 16 vCPUs (Intel Xeon), summing to 2.2 min.", "r²SCAN single point, 3 runs: from 6 s (3 atoms, 160 k-points) to 76 s (59 atoms, 2×2×2 k-mesh) on 4 vCPUs (Intel Xeon), summing to 92 s.", "Together these used 69 vCPU-minutes.", "Its runs, timed or not, include those on the perfect crystal, but not any shared ones behind its element's energy."]}}